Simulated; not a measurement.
{"material": "amorphous As₃₅Sb₁₄Se₅₁", "family": "chalcogenide glasses", "design": {"Ge": 0, "As": 35, "Sb": 14, "Si": 0, "Ga": 0, "chalcogens": {"Se": 100}}, "nominal_atomic_percent": {"As": 35, "Sb": 14, "Se": 51.0}, "method": "A learned potential (a NEP fitted to r²SCAN-D3) cooled 16 melts of about 400 atoms from 1400 K at 0.5 K/ps in LAMMPS. The melts were cooled under 0.1 GPa, which was then released. The densities and neighbours are the potential's, at 300 K, over the 16 that stayed amorphous. The mean coordination counts an atom's neighbours, which lie within 1.18 times the sum of the covalent radii. The neighbours are counted in the same way. The rest are means over small cells, which the potential quenched faster. r²SCAN-D3 in the DFT code relaxed the atoms without spin, in a cell whose volume the potential had set, and HSE06 was run on the result. A gap lies between a cell's highest filled and lowest empty levels at Γ. The gap without tail states leaves about four orbitals per hundred atoms out of each band. The formation energy is from the elements' crystals, with no correction. The quench is many orders of magnitude faster than any real melt's, and the glass has no hydrogen or pores, so a deposited film may be denser or lighter. This composition may crystallise or unmix when it is really melted. In tests r²SCAN-D3 lowered the potential's resting cells by 20 to 75 meV/atom, so the potential's structures are approximate. No glass with Sb and without Ge was compared with measurements. In such selenides this potential has given Sb four Se at 2.72 Å, where measured Ge–Ga–Sb–Se glasses have three at 2.58 Å, so this network may be its artefact.", "check_against_measurements": {"summary": "This method's density was compared with 44 bulk chalcogenide glasses. It was 5% low on average and 12% low at worst, and a change between any two was off by 4.4% (root mean square). Between like glasses of one series it did no better than keeping the volume of an atom constant. The error follows the composition, for a reason that is unchecked. Ge–As–Se glasses with at most 25% Ge and at least 60% Se were 6 to 10% too light and GeS₂ 12%, while selenides with 33 to 40% Ge were within 2%, glasses with Ga within about 3%, and tellurides 0 to 5% too light. The number density is the same quantity over the known mean mass, so it has the same errors. No deposited film was compared, and nor was any gap, formation energy or coordination number.", "properties": {"density": {"bar": "met", "least_change_taken_as_resolved": "13%"}, "number density": {"bar": "met", "least_change_taken_as_resolved": "13%"}}}, "density_g_per_cm3": {"mean": 4.578, "standard_error": 0.009}, "atoms_per_nm3": {"mean": 32.997, "standard_error": 0.067}, "mean_coordination": {"mean": 2.542, "standard_error": 0.005}, "formation_energy_ev_per_atom": {"mean": -0.058, "standard_error": 0.005}, "r2scan_gap_ev": {"mean": 0.937, "standard_error": 0.092}, "r2scan_gap_without_tail_states_ev": {"mean": 1.584, "standard_error": 0.021}, "hse06_gap_ev": {"mean": 1.294, "standard_error": 0.109}, "hse06_gap_without_tail_states_ev": {"mean": 2.01, "standard_error": 0.023}, "each_glass_density_g_per_cm3": [4.628, 4.588, 4.49, 4.589, 4.571, 4.599, 4.622, 4.549, 4.569, 4.579, 4.527, 4.591, 4.616, 4.602, 4.535, 4.586], "neighbours": {"As": {"As": {"number": 1.157, "distance_angstrom": 2.513}, "Sb": {"number": 0.069, "distance_angstrom": 2.75}, "Se": {"number": 1.789, "distance_angstrom": 2.428}}, "Sb": {"As": {"number": 0.172, "distance_angstrom": 2.75}, "Sb": {"number": 0.007, "distance_angstrom": 2.905}, "Se": {"number": 2.978, "distance_angstrom": 2.656}}, "Se": {"As": {"number": 1.228, "distance_angstrom": 2.428}, "Sb": {"number": 0.817, "distance_angstrom": 2.656}, "Se": {"number": 0.004, "distance_angstrom": 2.378}}}, "small_cells": {"asked": 6, "relaxed": 6, "with_hse06": 6, "whose_relaxation_ended_early": 0, "with_crystalline_order": 0}, "run_times": ["a learned potential's quench at 0.5 K/ps in LAMMPS, 4 melts to a run, 4 runs (400 atoms): 4,389 to 7,988 s each on 4 vCPUs (AMD EPYC, Intel Xeon).", "a learned potential's quench of 6 small cells in LAMMPS (78 atoms): 213 s on 4 vCPUs (AMD EPYC).", "r²SCAN-D3 relaxation, 6 runs (77 to 81 atoms): 113 to 567 s each on 16 vCPUs (AMD EPYC, Intel Xeon).", "r²SCAN-D3 single point, 6 runs (77 to 81 atoms): 9 to 23 s each on 16 vCPUs (AMD EPYC, Intel Xeon).", "HSE06 single point, 6 runs (77 to 81 atoms): 29 to 71 s each on 16 vCPUs (AMD EPYC, Intel Xeon)."]}